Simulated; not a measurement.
{"formula": "ZrFe4Ge2", "space_group": "Pnnm", "property": "plasma frequency and Fermi velocity", "method": {"name": "r²SCAN", "program": "The DFT code and BoltzTraP2 26.3.1", "known_error": "In our tests on 28 metals, its plasma frequencies missed the measured ones by 13% in the median and were mostly too high, most of all in the magnets Fe and FeSn, at 1.7 and 2.6 times the measured."}, "notes": ["BoltzTraP2 interpolated the bands from 470 irreducible k-points. The sums over the Fermi surface are at 300 K, without spin–orbit coupling. The plasma frequency is Drude's, unscreened. All electrons are taken to have one mean free path λ, which isn't calculated. Correlations that make electrons heavier are left out.", "These are the figures of the magnetic order that is given, and can change much with that order.", "The remaining notes are on the crystal's structure and ground state.", "r²SCAN puts the magnetic metals Cr, Fe and Co too low in energy beside many of their compounds, so one that has been made can seem unstable, most of all where that element is among its competing phases.", "r²SCAN can give a metal moments that are too large, or that the real one lacks, and can choose the wrong order."], "values": {"plasma_frequency_eV": 3.11, "rms_fermi_velocity_1e5_m_per_s": 3.61, "resistivity_times_mean_free_path_1e-16_ohm_m2": 21.3, "lowest_plasma_frequency_eV": 2.71, "highest_plasma_frequency_eV": 3.45, "resistivity_times_mean_free_path_along_best_axis_1e-16_ohm_m2": 16.9, "resistivity_times_mean_free_path_along_worst_axis_1e-16_ohm_m2": 26.5, "spin_polarisation_of_current_percent": 70}, "structure": {"cell": {"a": 6.558, "b": 7.505, "c": 4.052}, "sites": [["Zr", "2a", 0, 0, 0], ["Fe", "4g", 0.1392, 0.3751, 0], ["Fe", "4g", 0.4299, 0.147, 0], ["Ge", "4g", 0.2608, 0.6852, 0]], "relaxed_in": "r²SCAN", "starting_structure": "a calculated one, made by putting other elements into a structure from the Materials Project or the Crystallography Open Database and relaxing it with the learned potential PET-OMat"}, "ground_state": {"method": "r²SCAN", "program": "dft", "energy_above_hull_meV_per_atom": 42, "magnetic_order": "ferromagnetic"}, "notes_on_the_results": {"notes": ["The plasma frequency is 3.45 eV along c, 3.13 along a and 2.71 along b, with a root mean square of 3.11.", "The resistivity times λ is 16.9 × 10⁻¹⁶ Ω m² along c, 22.9 along a and 26.5 along b, with a harmonic mean of 21.3.", "The mean plasma frequency is 2.87 eV for the majority spin and 1.20 eV for the minority spin, which add in squares. In these sums the two spins have 0.21 and 0.19 states per eV and atom, with root-mean-square velocities of 4.61 and 2.02 × 10⁵ m/s. With one relaxation time, the current's spin polarisation is 70%, in favour of the majority spin.", "The remaining notes are on the crystal's structure and ground state.", "The crystal's relaxation began in space group P4_2/mnm with 14 atoms in the primitive cell, and didn't keep that symmetry."]}, "run_times": {"this_property": ["r²SCAN single point with band energies, 6 runs (14 atoms, 450 k-points, spin-polarised): from 26 s (bands at 78 k-points) to 60 s (bands at 320 k-points) on 16 vCPUs (AMD EPYC), summing to 4.3 min.", "BoltzTraP2, band interpolation and Boltzmann transport, 3 runs (14 atoms): from 5 s (14 bands, 78 irreducible k-points) to 9 s (16 bands, 470 irreducible k-points) on 4 vCPUs (AMD EPYC), summing to 20 s.", "Together these used 71 vCPU-minutes."]}}